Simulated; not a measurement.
{"formula": "Li2BaP2O7", "space_group": "C2/c", "property": "electric field gradients and quadrupole couplings", "method": {"name": "r²SCAN", "program": "dft", "known_error": "In our tests on 74 crystals, 83 quadrupole couplings of various elements lay typically 10% from the measured ones, and within 25% four times in five, though small ones can be far off."}, "notes": ["The gradients are for atoms at rest. Vzz is the tensor's principal value of largest size. A coupling is the size of eQVzz/h, for the isotope's tabulated quadrupole moment Q (Stone, IAEA, INDC(NDS)-0833, 2021). A site's number counts its element's sites in the structure's order.", "The remaining notes are on the crystal's structure and ground state.", "The gap in r²SCAN is typically 20 to 30% too narrow, by our tests."], "caution": "Some of these results are doubtful; see the notes after them.", "structure": {"cell": {"a": 7.095, "b": 12.13, "c": 13.855, "beta": 90.73}, "sites": [["Li", "4e", 0, 0.232, 0.25], ["Li", "4e", 0, 0.7665, 0.25], ["Li", "8f", 0.036, 0.2332, 0.5095], ["Ba", "8f", 0.1833, 0.0268, 0.1206], ["P", "8f", 0.1788, 0.3948, 0.62], ["P", "8f", 0.2184, 0.3686, 0.1348], ["O", "8f", 0.0041, 0.3248, 0.6348], ["O", "8f", 0.0857, 0.274, 0.1118], ["O", "8f", 0.0895, 0.4806, 0.1219], ["O", "8f", 0.1224, 0.1138, 0.9362], ["O", "8f", 0.1732, 0.1107, 0.3002], ["O", "8f", 0.2173, 0.1352, 0.7603], ["O", "8f", 0.2387, 0.1258, 0.4789]], "relaxed_in": "r²SCAN", "starting_structure": "a measured one from the Crystallography Open Database"}, "values": {"sites": {"Li1": {"Vzz_1e21_V_per_m2": -0.147, "asymmetry": 0.44, "Vzz_axis": "at 63° to its shortest bond (to O)", "isotope": "7Li", "quadrupole_coupling_size_MHz": 0.142, "highest_NQR_line_MHz": 0.073}, "Li2": {"Vzz_1e21_V_per_m2": -0.033, "asymmetry": 0.44, "Vzz_axis": "along b", "isotope": "7Li", "quadrupole_coupling_size_MHz": 0.032, "highest_NQR_line_MHz": 0.017}, "Li3": {"Vzz_1e21_V_per_m2": 0.088, "asymmetry": 0.94, "Vzz_axis": "at 61° to its shortest bond (to O)", "isotope": "7Li", "quadrupole_coupling_size_MHz": 0.085, "highest_NQR_line_MHz": 0.048}, "Ba": {"Vzz_1e21_V_per_m2": -10.5, "asymmetry": 0.61, "isotope": "137Ba", "quadrupole_coupling_size_MHz": 60.0, "highest_NQR_line_MHz": 31.8}, "P1": {"Vzz_1e21_V_per_m2": 6.22, "asymmetry": 0.09}, "P2": {"Vzz_1e21_V_per_m2": 6.67, "asymmetry": 0.04}, "O1": {"Vzz_1e21_V_per_m2": 7.57, "asymmetry": 0.13, "isotope": "17O", "quadrupole_coupling_size_MHz": 4.69, "highest_NQR_line_MHz": 1.4}, "O2": {"Vzz_1e21_V_per_m2": 8.09, "asymmetry": 0.04, "isotope": "17O", "quadrupole_coupling_size_MHz": 5.01, "highest_NQR_line_MHz": 1.5}, "O3": {"Vzz_1e21_V_per_m2": 11.6, "asymmetry": 0.66, "isotope": "17O", "quadrupole_coupling_size_MHz": 7.16, "highest_NQR_line_MHz": 2.01}, "O4": {"Vzz_1e21_V_per_m2": 8.23, "asymmetry": 0.11, "isotope": "17O", "quadrupole_coupling_size_MHz": 5.09, "highest_NQR_line_MHz": 1.52}, "O5": {"Vzz_1e21_V_per_m2": 8.11, "asymmetry": 0.17, "isotope": "17O", "quadrupole_coupling_size_MHz": 5.02, "highest_NQR_line_MHz": 1.5}, "O6": {"Vzz_1e21_V_per_m2": 8.08, "asymmetry": 0.17, "isotope": "17O", "quadrupole_coupling_size_MHz": 5.0, "highest_NQR_line_MHz": 1.49}, "O7": {"Vzz_1e21_V_per_m2": 7.96, "asymmetry": 0.2, "isotope": "17O", "quadrupole_coupling_size_MHz": 4.93, "highest_NQR_line_MHz": 1.47}}}, "ground_state": {"method": "r²SCAN", "program": "dft", "energy_above_hull_meV_per_atom": 0, "magnetic_order": "none"}, "notes_on_the_results": {"notes": ["Where the asymmetry is near 1, Vzz's sign and axis say little."]}, "run_times": {"this_property": ["r²SCAN single point with electric field gradients (48 atoms, 75 k-points): 21 s on 16 vCPUs (AMD EPYC)."]}}